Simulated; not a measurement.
{"formula": "CrFeAl12", "space_group": "Amm2", "property": "plasma frequency and Fermi velocity", "method": {"name": "r²SCAN", "program": "The DFT code and BoltzTraP2 26.3.1", "known_error": "In our tests on 28 metals, its plasma frequencies missed the measured ones by 13% in the median and were mostly too high, most of all in the magnets Fe and FeSn, at 1.7 and 2.6 times the measured."}, "notes": ["BoltzTraP2 interpolated the bands from 448 irreducible k-points. The sums over the Fermi surface are at 300 K, without spin–orbit coupling. The plasma frequency is Drude's, unscreened. All electrons are taken to have one mean free path λ, which isn't calculated. Correlations that make electrons heavier are left out.", "These are the figures of the magnetic order that is given, and can change much with that order.", "The remaining notes are on the crystal's structure and ground state.", "r²SCAN puts the magnetic metals Cr, Fe and Co too low in energy beside many of their compounds, so one that has been made can seem unstable, most of all where that element is among its competing phases.", "r²SCAN can give a metal moments that are too large, or that the real one lacks, and can choose the wrong order."], "structure": {"cell": {"a": 8.787, "b": 7.498, "c": 6.427}, "sites": [["Cr", "2a", 0, 0, 0], ["Fe", "2b", 0.5, 0, 0.0794], ["Al", "4c", 0.1509, 0, 0.6781], ["Al", "4c", 0.35, 0, 0.3921], ["Al", "4d", 0, 0.1849, 0.3261], ["Al", "4e", 0.5, 0.1827, 0.7495], ["Al", "8f", 0.2534, 0.1743, 0.0349]], "relaxed_in": "r²SCAN", "starting_structure": "a guess, made by putting other elements into another crystal's structure, and relaxing or resizing it with learned potentials"}, "values": {"plasma_frequency_eV": 3.09, "rms_fermi_velocity_1e5_m_per_s": 4.5, "resistivity_times_mean_free_path_1e-16_ohm_m2": 25.0, "lowest_plasma_frequency_eV": 2.78, "highest_plasma_frequency_eV": 3.54, "resistivity_times_mean_free_path_along_best_axis_1e-16_ohm_m2": 19.7, "resistivity_times_mean_free_path_along_worst_axis_1e-16_ohm_m2": 30.8, "spin_polarisation_of_current_percent": -8}, "ground_state": {"method": "r²SCAN", "program": "dft", "energy_above_hull_meV_per_atom": 33, "magnetic_order": "ferrimagnetic"}, "notes_on_the_results": {"notes": ["The plasma frequency is 3.54 eV along c, 2.91 along a and 2.78 along b, with a root mean square of 3.09.", "The resistivity times λ is 19.7 × 10⁻¹⁶ Ω m² along c, 27.1 along a and 30.8 along b, with a harmonic mean of 25.0.", "The mean plasma frequency is 2.10 eV for the majority spin and 2.28 eV for the minority spin, which add in squares. In these sums the two spins have 0.11 and 0.16 states per eV and atom, with root-mean-square velocities of 4.77 and 4.31 × 10⁵ m/s. With one relaxation time, the current's spin polarisation is 8%, in favour of the minority spin."]}, "run_times": {"this_property": ["r²SCAN single point with band energies, 5 runs (14 atoms, 500 k-points, spin-polarised): from 28 s (bands at 80 k-points) to 46 s (bands at 320 k-points) on 16 vCPUs (AMD EPYC), summing to 3.0 min.", "BoltzTraP2, band interpolation and Boltzmann transport, 3 runs (14 atoms): from 4 s (9 bands, 80 irreducible k-points) to 6 s (10 bands, 448 irreducible k-points) on 4 vCPUs (AMD EPYC), summing to 15 s.", "Together these used 49 vCPU-minutes."]}}